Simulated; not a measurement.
{"formula": "KRhTeO6", "space_group": "P312", "property": "refractive index and optical absorption", "method": {"name": "r²SCAN by independent particles, moved to HSE06's gap, without excitons, local fields, phonons or spin–orbit coupling", "program": "dft", "known_error": "We have no test on magnets, and in our tests on 54 other crystals with direct gaps over 1.2 eV, it missed the refractive index measured below the gap by 3% on average."}, "notes": ["Spin–orbit coupling, which is left out, may change the gap and this spectrum.", "The onsets share the error of HSE06's gap. In our one test on a magnet of a 4d or 5d metal HSE06's gap was about 2 eV wider than the measured one, and in 44 magnetic insulators of 3d metals it missed by 0.7 eV on average.", "The remaining notes are on the crystal's structure and ground state.", "The magnetic orders were compared without spin–orbit coupling, which is strong on Rh, and can change which is lowest.", "r²SCAN can choose the wrong magnetic order, or give one to a crystal that really has none."], "caution": "Some of these results are doubtful; see the notes after them.", "structure": {"cell": {"a": 5.191, "c": 5.985}, "sites": [["K", "1a", 0, 0, 0], ["Rh", "1d", "1/3", "2/3", 0.5], ["Te", "1f", "2/3", "1/3", 0.5], ["O", "6l", 0.3876, 0.0019, 0.3164]], "relaxed_in": "r²SCAN", "starting_structure": "a calculated one from the Alexandria database"}, "values": {"refractive_index_at_long_wavelengths": 2.21, "electronic_permittivity": 4.86, "refractive_index_at_589_nm": 2.13, "refractive_index_at_589_nm_by_polarisation": {"across c": 2.14, "along c": 2.12}, "birefringence_at_long_wavelengths": 0.364, "birefringence_at_589_nm": 0.911, "abbe_number": null, "onset_of_direct_absorption_at_1_per_μm_eV": 1.76, "onset_above_band_gap_eV": 0.08, "onset_of_direct_absorption_at_10_per_μm_eV": 1.83, "direct_absorption_at_589_nm_per_μm": 2.7, "efficiency_of_an_ideal_solar_cell_0.5_μm_thick_by_direct_absorption_percent": 25.7}, "ground_state": {"method": "r²SCAN", "program": "dft", "energy_above_hull_meV_per_atom": 48, "magnetic_order": "antiferromagnetic", "kind_of_order_is_decided_in_this_method": false}, "notes_on_the_results": {"notes": ["Every transition is moved up by 1.25 eV, which makes the least direct gap 1.75 eV, as in HSE06. The band gap in HSE06 is 1.68 eV, and without phonons nothing is absorbed between the two.", "The transition across r²SCAN's least direct gap is forbidden or nearly so: its Kane energy 2|p|²/m is under 0.01 eV. No transition at that point up to 3.0 eV higher has a mean Kane energy of 1 eV. But absorption is strong just above that gap, so the transition across the least direct gap doesn't describe the edge.", "Some polarisation reaches 1 per μm at 1.75 eV, and at 2.26 eV all of them do, a spread of 0.51 eV. By axis, it is first reached at 1.75 eV across c and 2.26 eV along c.", "Up to 9 eV, the mean ε₂, smoothed by 0.1 eV, has peaks of 2.8 at 1.9 eV, 2.8 at 2.5 eV, 3.8 at 3.2 eV and 5.6 at 6.2 eV.", "Light of 589 nm lies above the direct gap, so the index there is the real part of a complex one, which we haven't tested and which can change fast with the wavelength. The mean index doesn't rise from 656 nm to 486, where it is 2.65 and 2.26, so it has no Abbe number.", "Sunlight (AM1.5G) offers 23.2 mA/cm² above the band gap of 1.68 eV, of which a film 500 nm thick on a mirror, with no reflection at its front, absorbs 20.3 by direct transitions. With only the radiative loss of a perfect absorber with that gap, a film's efficiency would be 25.7%. That is as uncertain as the absorption near the edge.", "The shift exceeds the gap that it corrects, so the strength of the absorption near the edge is uncertain. Where that absorption is strong, the index is uncertain too, even at long wavelengths. In a magnet one shift for all transitions is crude, and those within an ion's own shell, which colour many such crystals, are missing. Its magnetic order, with its orbitals, has less symmetry than the given structure, and so adds to any difference between polarisations. Domains, or warmth, would average that part out. If p, d or f levels of Te form a band edge, spin–orbit coupling mixes them, which can brighten a weak or forbidden transition, though not one that parity forbids, and can shrink the spread between polarisations.", "The order of its spins splits polarisations that the given structure makes alike, so the spread of the onsets is unsure, and the birefringence may owe something to that order.", "HSE06 can hold up moments and open a false gap in a compound of a 4d or 5d metal that is really a metal, as many ruthenates and molybdates are.", "The remaining notes are on the crystal's structure and ground state.", "The magnetic order is undecided, since the lowest states are too close to rank with confidence.", "The gap depends on the order: in r²SCAN and on the same k-points, another state, with a net moment of 2.0 μB per formula unit, has a gap that is 0.10 eV narrower.", "Without a U, the gap in r²SCAN of a compound with moments on an open d shell can be several times too narrow."]}, "run_times": {"this_property": ["HSE06 single point with band energies (18 atoms, 24 k-points, bands at 4 k-points, spin-polarised): 61 s on 16 vCPUs (Intel Xeon).", "r²SCAN single point with independent-particle optics (18 atoms, 224 k-points, 147 bands, k·p interpolation between the k-points, spin-polarised): 3.4 min on 16 vCPUs (Intel Xeon).", "r²SCAN single point with independent-particle optics (18 atoms, 224 k-points, 1 k-point for the optics, 34 empty bands, spin-polarised): 73 s on 16 vCPUs (Intel Xeon).", "Together these used 90 vCPU-minutes."]}}